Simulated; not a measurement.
{"formula": "Mg2SnGeN4", "space_group": "Pmn2_1", "property": "point defect", "of": {"defect": "N vacancy", "site": ["N", "2a", 0, 0.364, 0.1066]}, "method": {"name": "r²SCAN supercell at one k-point, searched from several starting structures in PBEsol, corrected for its size, and set against HSE06's band edges", "program": "VASP 6.6.1, with our DFT code for the band edges and the permittivity, and pydefect 0.10.1 for the correction", "known_error": "Seven anion vacancies' levels were 0.6 eV from measured ones on average; formation energies were 0.5 eV off for Schottky and Frenkel pairs, nearly all in halides, and a like calculation of neutral oxygen vacancies was 0.8 eV off."}, "notes": ["The remaining notes are on the crystal's structure and ground state.", "The gap in r²SCAN is typically 20 to 30% too narrow, by our tests."], "caution": "Some of these results are doubtful; see the notes after them.", "structure": {"cell": {"a": 6.532, "b": 5.856, "c": 5.329}, "sites": [["Mg", "4b", 0.249, 0.1658, 0], ["Sn", "2a", 0, 0.3462, 0.4962], ["Ge", "2a", 0, 0.6665, 0.9935], ["N", "2a", 0, 0.364, 0.1066], ["N", "2a", 0, 0.6693, 0.6445], ["N", "4b", 0.2337, 0.824, 0.1063]], "relaxed_in": "r²SCAN", "starting_structure": "a calculated one from the Alexandria database"}, "values": {"host_band_gap_eV": 2.73, "stable_charges": [3, 2, 1, 0], "transition_levels": [{"charges": "+3/+2", "above_valence_band_eV": 0.31, "below_conduction_band_eV": 2.42}, {"charges": "+2/+1", "above_valence_band_eV": 0.32, "below_conduction_band_eV": 2.41}, {"charges": "+1/0", "above_valence_band_eV": 2.36, "below_conduction_band_eV": 0.37}], "formation_energy_with_fermi_level_at_valence_band_top_eV": {"+3": -0.63, "+2": -0.32, "+1": 0.0, "0": 2.37, "-1": 5.25}, "formation_energy_with_fermi_level_in_mid_gap_eV": 1.37, "growth_for_these_energies": {"chemical_potentials_from_elements_at_0_K_eV": {"N": -0.35}, "in_equilibrium_with": ["the phases into which the crystal would decompose, in its place", "elemental Sn", "solid MgSnN₂ from the Materials Project", "solid Mg₃N₂ from the Materials Project"]}, "unpaired_electrons": {"+3": 0, "+2": 1, "+1": 0, "0": 1}, "capture_of_a_carrier": {"charge_before": 0, "captures": "hole", "zero_phonon_line_eV": 2.36, "relaxation_energy_eV": 0.51, "mean_phonon_energy_meV": 55, "huang_rhys_factor": 9.4, "classical_barrier_to_nonradiative_capture_eV": 1.66, "emission_peak_if_radiative_eV": 1.85, "emission_width_at_300_K_eV": 0.45}}, "ground_state": {"method": "r²SCAN", "program": "our DFT code", "energy_above_hull_meV_per_atom": 19, "magnetic_order": "none"}, "notes_on_the_results": {"notes": ["Charges from +3 to −1 were calculated, in a supercell of 64 atoms whose images lie 10.3 Å apart. There, at one mean-value k-point, away from Γ, VASP relaxed 13 defect structures with PBEsol, and then, with r²SCAN, the best at each charge that the defect held. A relaxation stops, often at its first step in the second functional, once it is predicted to gain under 4 meV more in the first or 8 meV in the second, and that gain is counted. One that runs out of steps may have up to 50 meV left. The size correction (after Kumagai and Oba) uses a static permittivity of 7.9 to 9.9 by axis. Of three sites it is on the one that is lowest at a charge of +3, by 0.11 and 0.31 eV in PBEsol. Its other charges were started only there, and on another site its levels may differ.", "Aligned by the mean electrostatic potential, HSE06's valence-band top lies 0.59 eV below r²SCAN's, and its conduction-band bottom 0.17 eV above r²SCAN's, whose gap is 1.97 eV with the supercell's settings. These values leave out spin–orbit coupling, which hardly changes the ground state's gap. Unless it is said below, a deep level stays put while those edges move, so its depth changes by that edge's shift.", "No negative state was found to be stable in the gap (though the crossing (0/−1) lies only 0.15 eV inside the conduction band).", "At a charge of +3, its nearest Ge (at first 1.87 Å away) moves about 0.45 Å outwards, its 2 nearest Mg (at first 2.08 Å away) move about 0.3 Å outwards, and its nearest Sn (at first 2.08 Å away) moves about 0.6 Å outwards. At a charge of +2, with one unpaired electron and 50% of the atoms' spin on one Sn and two N, its nearest Ge (at first 1.87 Å away) moves about 0.3 Å outwards, its 2 nearest Mg (at first 2.08 Å away) move about 0.2 Å outwards, and its nearest Sn (at first 2.08 Å away) moves about 0.05 Å outwards. At a charge of +1, its nearest Ge (at first 1.87 Å away) moves about 0.05 Å outwards, its 2 nearest Mg (at first 2.08 Å away) move about 0.15 Å outwards, and its nearest Sn (at first 2.08 Å away) moves about 0.15 Å inwards. At a charge of 0, with one unpaired electron and 53% of the atoms' spin on one Ge, one Sn and one N, its nearest Ge (at first 1.87 Å away) moves by under 0.05 Å on average, its 2 nearest Mg (at first 2.08 Å away) move about 0.05 Å outwards, and its nearest Sn (at first 2.08 Å away) moves about 0.15 Å inwards.", "By these energies the crystal can't form from N₂ at 1000 K and 1 bar (−1.03 eV for N), so, of the growths that its competing phases allow, the one that needs the least of that gas is taken, whether or not it is the best. These energies put the crystal 19 meV per atom above its competing phases of other formulas, which is within the functional's error, so it is taken as level with them, which narrows the chemical potentials' range or fixes them.", "At a charge of 0 the defect can capture a hole from the valence-band top, which frees 2.36 eV. The atoms then move, by 2.0 amu^½ Å in mass-weighted distance, and give 0.51 eV to phonons, so the emission peaks at 1.85 eV. Of that relaxation, 0.17 eV is the correction for the cell's size, mostly for the ions' polarisation beyond it. The motion and its forces are only those within the cell. By the forces that set off that motion, the phonons' mean energy is 55 meV, and so the Huang–Rhys factor is 9.4. That makes the band 0.39 eV wide at half its height in the cold, and 0.45 eV at 300 K. The two states' parabolas cross 1.7 eV up, which is the classical barrier to capture without light. Any error in HSE06's gap passes into these energies. Stiff modes rule the phonons' mean energy, so the Huang–Rhys factor is a lower bound. The hole is taken from its band's edge, though by this method it first traps itself in this crystal, by perhaps 0.19 eV, which would lower the zero-phonon line by as much. In our tests in GaN, this method's emission peaks were 0.15 to 0.9 eV too low.", "With the Fermi level less than 0.21 eV above the valence-band top its energy is below zero, so it would form until it had pushed the Fermi level back.", "The size correction reaches 1.6 eV, so the energy at a charge of +3 is less sure. The level (+3/+2) lies inside r²SCAN's own valence band, and would leave the gap if it moved with that edge to HSE06's. The level (+2/+1) lies inside r²SCAN's own valence band, and would leave the gap if it moved with that edge to HSE06's. By this method, the last hole at a charge of +3 and +2 is bound hardly more deeply, if at all, than one that traps itself in the perfect crystal, which gains perhaps 0.19 eV with its self-interaction avoided. So it may belong or pass to the host, and those charges may not be stable. The charge +2 is stable by only 0.01 eV, which is within this method's error, so it may not be stable at all. HSE06 often makes so wide a gap too narrow, by a few tenths of an eV or, in the widest, by over 2 eV, so levels may lie further from one edge or both than is given, and one just inside the true gap may be missed. The edges' error also passes into the formation energies of charged states, and of those with a shallow or localised carrier."]}, "run_times": {"this_property": ["Our DFT code, r²SCAN single point (16 atoms, 48 k-points): 11 s on 4 vCPUs (AMD EPYC).", "Our DFT code, HSE06 single point with band energies (16 atoms, 54 k-points, bands at 2 k-points): 1.7 min on 16 vCPUs (AMD EPYC).", "Our DFT code, r²SCAN single point with band energies (16 atoms, 108 k-points, bands at 4 k-points): 14 s on 4 vCPUs (AMD EPYC).", "Our DFT code, r²SCAN DFPT Γ-point phonons, permittivity and Born charges with their ground state (16 atoms, 72 k-points, further k-points of its own for the field's response): 74 s on 16 vCPUs (AMD EPYC).", "pydefect, finite-size charge corrections, 16 runs: 2 to 3 s each on 4 vCPUs (AMD EPYC), summing to 38 s.", "Its runs, timed or not, include those on the perfect crystal, and any on an element, but not those behind its hull of competing phases."]}}